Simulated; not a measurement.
{"formula": "BaP2", "space_group": "C2/m", "property": "band gap", "method": {"name": "HSE06, without phonons or spin–orbit coupling, but for the values that name the coupling", "program": "dft", "known_error": "In our tests on 27 semiconductors to which it gave under 1 eV, HSE06 missed the measured gap by 0.2 eV on average."}, "notes": ["HSE06's band edges were sought on its k-mesh, at points where the ground state's bands lie at or near their edges, and where its own levels pointed to a narrower gap. So a place that symmetry doesn't fix is usually taken from those bands, and is only rough.", "The change that spin–orbit coupling makes to the gap is from HSE06 made self-consistent with it.", "Coordinates of k are in the reciprocal axes of the conventional cell."], "caution": "The crystal's structure or ground state is in some doubt; see the notes after the results.", "structure": {"cell": {"a": 10.411, "b": 4.783, "c": 9.124, "beta": 122.73}, "sites": [["Ba", "4i", 0.2354, 0, 0.2567], ["P", "4i", 0.4243, 0, 0.6689], ["P", "4i", 0.434, 0, 0.059]], "relaxed_in": "r²SCAN+rVV10", "starting_structure": "a calculated one from the Alexandria database"}, "values": {"band_gap_eV": 0.38, "gap_type": "indirect", "valence_top_at": "zone-boundary point k = (1, 0, −0.5)", "conduction_bottom_at": "near k = (0.4, 0.48, −0.46)", "least_direct_gap_eV": 0.58, "least_direct_gap_at": "near k = (0.04, 0.5, −0.49)", "band_gap_with_spin_orbit_eV": 0.38, "conduction_bottom_with_spin_orbit_at": "near k = (0.33, 0.47, −0.44)", "least_direct_gap_with_spin_orbit_eV": 0.58}, "ground_state": {"method": "r²SCAN+rVV10", "program": "dft", "energy_above_hull_meV_per_atom": 134, "band_gap_eV": 0.14, "magnetic_order": "none"}, "notes_on_the_results": {"notes": ["The remaining notes are on the crystal's structure and ground state.", "The crystal lies 134 meV per atom above another structure of this formula, one from the Materials Project in space group P2_1/c."]}, "run_times": {"this_property": ["HSE06 single point with band energies, 7 runs (6 atoms): from 7 s (60 k-points, bands at 15 k-points) to 20 s (60 k-points, bands at 14 k-points) on 16 vCPUs, summing to 97 s.", "r²SCAN+SOC single point with band energies (6 atoms, 72 k-points, with a search for the band edges over many further k-points): 7 s on 16 vCPUs (Intel Xeon).", "HSE06+SOC single point with band energies, 3 runs (6 atoms, 60 k-points): from 58 s (bands at 5 k-points) to 2.4 min (bands at 15 k-points) on 16 vCPUs (Intel Xeon), summing to 5.5 min.", "r²SCAN single point, 2 runs (6 atoms): 8 s (60 k-points) and 17 s (240 k-points) on 4 vCPUs (Intel Xeon).", "r²SCAN single point with band energies (6 atoms, 120 k-points, bands at 184 k-points): 7 s on 16 vCPUs (Intel Xeon).", "r²SCAN single point with band energies, 3 runs (6 atoms, 120 k-points): from 15 s (bands at 44 k-points) to 18 s (bands at 62 k-points) on 4 vCPUs (Intel Xeon), summing to 49 s.", "Together these used 2.0 vCPU-hours."]}}